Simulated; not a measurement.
{"formula": "Mg2Nb2VO8", "space_group": "C2/c", "property": "relaxed structure and formation energy", "method": {"name": "r²SCAN+U (U = 1 eV on V)", "program": "dft", "known_error": "On oxides and halides with a U in our tests, it missed measured formation enthalpies by 0.03 eV per atom and volumes by 1% on average. Its competing phases and elements may have used any of our builds. Put on one zero, their energies agreed within 0.13 meV per atom in nine of ten, but about one magnetic run in fifty ended in another state."}, "notes": ["A learned potential took the relaxation's first steps, and DFT finished it. No distortion of lower symmetry was looked for, except any that an order of spins or orbitals brings, so the crystal may be unstable against one.", "The hull is built from a list of measured and predicted phases of these elements, in the same method. Most of those were relaxed by a learned potential and then loosely by DFT, which in a few left the potential's cell as it was.", "The energies of the metals with a U, and of O₂, F₂ and Cl₂, each have a shift that is fitted to measured formation enthalpies.", "A label such as O1 counts that element's sites, in the structure's order.", "The formation energy is relative to hcp Mg, bcc Nb, V's fitted energy and O₂'s fitted energy.", "Our list of phases has no other structure of this formula, so none was compared.", "The relaxed crystal is itself among the listed phases, one from the Materials Project.", "In our tests on oxides, the gap in r²SCAN with a U missed measured ones by 0.5 eV on average, and was about as often too wide as too narrow.", "r²SCAN+U can choose the wrong magnetic order, or give one to a crystal that really has none."], "values": {"formation_energy_eV_per_atom": -2.942, "energy_above_hull_meV_per_atom": 10, "band_gap_eV": 1.22, "gap_is_direct": false, "least_direct_gap_eV": 1.25, "density_g_per_cm3": 4.72, "volume_Å3_per_atom": 11.18, "magnetic_order": "antiferromagnetic", "kind_of_order_is_decided_in_this_method": true, "net_moment_μB_per_formula_unit": 0.0, "dimensions_of_bonding": 3, "is_polar": false, "nearest_neighbours_Å": {"Nb–O": 1.83, "Mg–O": 1.98, "V–O": 2.11}, "neighbours": {"Mg": "6 O at 1.98 to 2.38 Å [MgO₆ octahedron, uneven bonds, angles 76 to 110°]", "Nb": "6 O (5 at 1.83 to 2.05 and 1 at 2.38 Å) [NbO₆ octahedron, uneven bonds, angles 74 to 105°]", "V": "6 O (4 at 2.11 and 2 at 2.16 Å) [VO₆ octahedron, angles 82 to 94°]", "O1": "1 Nb at 1.83 Å and 2 V at 2.11 Å", "O2": "2 Nb at 1.95 and 2.05 Å and 1 V at 2.16 Å", "O3": "3 Mg (1 at 2.02, 1 at 2.22 and 1 at 2.38 Å) and 2 Nb at 2.03 and 2.38 Å", "O4": "1 Nb at 1.95 Å and 3 Mg (1 at 1.98, 1 at 2.00 and 1 at 2.09 Å)"}, "shortest_distances_of_other_pairs_Å": {"Mg–Nb": 2.94, "Mg–Mg": 2.96, "V–V": 3.08, "Nb–Nb": 3.26, "Nb–V": 3.55}, "lowest_mixture_of_other_formulas": [{"formula": "Mg4Nb2O9", "space_group": "P-3c1", "share_of_atoms": 0.449, "formation_energy_eV_per_atom": -3.09, "structure_is_from": "the Materials Project"}, {"formula": "NbV3O6", "space_group": "R3", "share_of_atoms": 0.256, "formation_energy_eV_per_atom": -2.595, "structure_is_from": "our own calculations"}, {"formula": "MgNb2O6", "space_group": "Pbcn", "share_of_atoms": 0.25, "formation_energy_eV_per_atom": -3.091, "structure_is_from": "the Materials Project"}, {"formula": "MgNb2O4", "space_group": "Pnnm", "share_of_atoms": 0.045, "formation_energy_eV_per_atom": -2.836, "structure_is_from": "our own calculations"}], "energy_above_that_mixture_meV_per_atom": 10}, "structure": {"cell": {"a": 18.98, "b": 5.96, "c": 5.142, "beta": 90.92}, "sites": [["Mg", "8f", 0.229, 0.1406, 0.2526], ["Nb", "8f", 0.1162, 0.3319, 0.7522], ["V", "4e", 0, 0.1429, 0.25], ["O", "8f", 0.0597, 0.1251, 0.9087], ["O", "8f", 0.0711, 0.3891, 0.4151], ["O", "8f", 0.1876, 0.3965, 0.0412], ["O", "8f", 0.1908, 0.1453, 0.6133]], "relaxed_in": "r²SCAN+U (U = 1 eV on V)", "before_relaxation": {"source": "a calculated one from the Materials Project", "space_group": "C2/c", "cell": {"a": 19.262, "b": 6.048, "c": 5.234, "beta": 90.5}, "sites": [["Mg", "8f", 0.228, 0.1427, 0.2533], ["Nb", "8f", 0.1168, 0.3324, 0.7548], ["V", "4e", 0, 0.149, 0.25], ["O", "8f", 0.059, 0.1259, 0.9063], ["O", "8f", 0.072, 0.3883, 0.4186], ["O", "8f", 0.1877, 0.3948, 0.0421], ["O", "8f", 0.1917, 0.1458, 0.6157]]}}, "notes_on_the_results": {"notes": ["Through its 6 O, Mg shares a face with 1 Nb, edges with 6 Mg, and corners with 6 Nb. Through its 6 O, Nb shares a face with 1 Mg, edges with 2 Nb, and corners with 6 Mg and 4 V. Through its 6 O, V shares edges with 2 V, and corners with 8 Nb.", "Occupations of the d shells' natural orbitals, out of 1 for each spin, with U = 1 eV on V: V, majority 0.96, 0.95, 0.94, 0.15, 0.14 and minority 0.13, 0.12, 0.04 × 3.", "The band gap is indirect, from the zone-boundary point k = (0.5, 0.5, −0.5) to a point near k = (0.04, 0.32, 0.49). At their nearest, the two edges' k-points lie 0.25 Å⁻¹ apart. The least direct gap lies at the zone-boundary point k = (0.5, 0.5, −0.5). Here k is in the reciprocal axes of the conventional cell."]}, "run_times": {"relaxation_and_ground_state": ["The learned potential PET-OMat, first guess at the structure, which DFT may not use (26 atoms): 14 s on 4 vCPUs (AMD EPYC).", "r²SCAN+U single point, 12 runs (spin-polarised): from 9 s (26 atoms, 36 k-points) to 1.9 min (26 atoms, 160 k-points) on 16 vCPUs, summing to 7.2 min.", "r²SCAN+U single point, 2 runs (26 atoms, spin-polarised): 3 s (60 k-points, light settings) and 3 s (160 k-points) on one H100 GPU.", "r²SCAN+U single point, 4 runs (light settings): from 13 s (26 atoms, 48 k-points) to 56 s (26 atoms, 48 k-points, spin-polarised) on 4 vCPUs, summing to 2.4 min.", "r²SCAN+U relaxation (26 atoms, 36 k-points, spin-polarised, 7 steps): 5 s on one H100 GPU.", "r²SCAN+U relaxation, 2 runs (spin-polarised): 18 s (26 atoms, 75 k-points, 2 steps) and 62 s (52 atoms, 16 k-points, 7 steps) on 16 vCPUs.", "r²SCAN+U relaxation (26 atoms, 36 k-points, spin-polarised, 7 steps): 70 s on 4 vCPUs (Intel Xeon 6975P-C).", "r²SCAN+U single point with band energies (26 atoms, 160 k-points, bands at 75 k-points, spin-polarised): 5 s on one H100 GPU.", "r²SCAN+U single point with band energies (26 atoms, 160 k-points, bands at 23 k-points, spin-polarised): 1.8 min on 16 vCPUs (Intel Xeon).", "r²SCAN+U single point with band energies (26 atoms, 160 k-points, bands at 15 k-points, spin-polarised): 97 s on 4 vCPUs (AMD EPYC 9R45).", "Together these used 3.1 vCPU-hours and 16 s of an H100."]}}